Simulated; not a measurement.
{"formula": "Sb2Te3", "space_group": "R-3m", "property": "an insulator's gap by self-consistent GW, the same whatever the starting functional", "method": {"name": "QSGW, starting from the crystal as relaxed in r²SCAN+rVV10", "program": "VASP 6.6.1; our DFT code", "as_run": ["QSGW, by VASP on top of our DFT code's G₀W₀, on the structure that r²SCAN+rVV10 relaxed in our DFT code, without spin–orbit coupling or phonons. Starting from HSE06, the levels and orbitals are iterated in both G and the screening."], "by_quantity": ["band gap, least direct gap: QSGW"], "in_general": "Quasiparticle self-consistent GW iterates the levels and orbitals until they reproduce themselves, so it doesn't depend on the starting functional. Its screening lacks the attraction between electrons and holes and is too weak, so its gaps were 0.55 eV wider than measured ones on average over 154 crystals (Großmann and colleagues, 2025). Spin–orbit coupling and phonons, which both narrow gaps, are left out. Our DFT code calculates the first step and VASP the further cycles. Our own scripts extrapolate the first step in plane waves and k-points, add the cycles' change, corrected for their coarse mesh, and interpolate onto denser bands."}, "notes": ["QSGW, by VASP on top of our DFT code's G₀W₀, on the structure that r²SCAN+rVV10 relaxed in our DFT code, without spin–orbit coupling or phonons. Starting from HSE06, the levels and orbitals are iterated in both G and the screening.", "Spin–orbit coupling on Sb and Te can narrow the gap by tenths of an eV or more where their p or d states form a band edge, above all a degenerate one."], "structure": {"cell": {"a": 4.284, "c": 31}, "sites": [["Sb", "6c", 0, 0, 0.3971], ["Te", "3a", 0, 0, 0], ["Te", "6c", 0, 0, 0.2148]], "relaxed_in": "r²SCAN+rVV10", "starting_structure": "a measured one from the Crystallography Open Database"}, "values": {"band_gap_by_QSGW_in_eV": 0.49, "least_direct_gap_by_QSGW_in_eV": 0.49}, "notes_on_the_results": {"notes": ["Band gap by QSGW: 0.49 eV, direct, at Γ.", "Between the two edge states HSE06 gives a gap of 0.43 eV, one step of GW from it gives 0.50 and QSGW gives 0.49."], "on_the_method": {"caveats": ["The numerical error is about ±0.19 eV, its largest part from the wide broadening with which the cycles were run."], "uncertainty_of_the_calculation": {"band gap": "0.19 eV"}}}, "run_times": {"this_calculation": ["Our DFT code, G₀W₀@HSE06 quasiparticle energies with their ground state, 5 runs (5 atoms): from 49 s (4 k-points, 446 bands, 105 eV screening cutoff) to 7.2 min (100 k-points, 412 bands, 100 eV screening cutoff) on 16 vCPUs (Intel Xeon), summing to 23 min.", "Our DFT code, G₀W₀@HSE06 quasiparticle energies with their ground state (5 atoms, 4 k-points, 412 bands, 100 eV screening cutoff): 56 s on 4 vCPUs (Intel Xeon).", "Our DFT code, r²SCAN+rVV10 single point with band energies, 2 runs (5 atoms, 169 k-points): 7 s (bands at 2 k-points) and 8 s (bands at 16 k-points) on 4 vCPUs (Intel Xeon)."]}}